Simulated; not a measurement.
{"formula": "LaRuSi2", "space_group": "P2_1/m", "property": "phonon-limited electrical resistivity", "method": {"name": "Harmonic phonons and their coupling to the electrons by linear response in r²SCAN, without spin–orbit coupling, and then the Boltzmann equation, whose result our own script scales to the converged plasma energy", "program": "dft", "known_error": "In our tests it gave 0.35 to 1.6 times the measured resistivities of 37 compounds, and typically 0.85 times."}, "notes": ["The mesh of phonons stands for a supercell 12 Å wide. The electrons' smearing of 0.4 eV, with which the phonons were calculated, can hide a weak charge-density wave. For the sums over the Fermi surface, the phonons and their coupling were interpolated onto a much denser mesh.", "The resistivity that is given without an axis is the inverse of the conductivity's mean over directions, the mean free path is a mean too, and the plasma energy a root mean square.", "In our tests on 20 superconductors, λ in r²SCAN was typically 1.5 times the value inferred from experiment."], "caution": "Some of these results are doubtful; see the notes after them.", "structure": {"cell": {"a": 4.54, "b": 4.121, "c": 8.388, "beta": 102.69}, "sites": [["La", "2e", 0.0927, 0.25, 0.2017], ["Ru", "2e", 0.38, 0.25, 0.6106], ["Si", "2e", 0.4616, 0.25, 0.9077], ["Si", "2e", 0.8293, 0.25, 0.5062]], "relaxed_in": "r²SCAN", "starting_structure": "a calculated one from the Materials Project"}, "values": {"resistivity_300K_microohm_cm": 43, "principal_resistivity_300K_microohm_cm": [36, 37, 68], "directions_of_principal_resistivity": ["along b", "at 22° to a", "at 9° to c"], "resistivity_rise_300K_percent_per_K": 0.38, "resistivity_77K_microohm_cm": 6.0, "resistivity_of_8nm_wire_along_best_of_three_axes_300K_microohm_cm": 58, "current_weighted_mean_free_path_300K_nm": 5.7, "drude_lifetime_300K_fs": 9.5, "electronic_thermal_conductivity_by_wiedemann_franz_300K_W_per_m_K": 17, "plasma_energy_eV": 3.5, "principal_plasma_energy_eV": [2.8, 3.6, 3.9], "directions_of_principal_plasma_energy": ["at 15° to c", "at 27° to a", "along b"], "root_mean_square_fermi_speed_1e6_m_per_s": 0.42, "states_of_both_spins_at_fermi_level_per_eV_per_atom": 0.48, "electron_phonon_coupling_lambda": 0.54, "transport_electron_phonon_coupling": 0.51, "phonon_energy_below_which_half_of_the_transport_coupling_lies_meV": 17, "phonon_energy_below_which_half_of_the_resistivity_at_77K_lies_meV": 14}, "ground_state": {"method": "r²SCAN", "program": "dft", "energy_above_hull_meV_per_atom": 0, "magnetic_order": "none"}, "notes_on_the_results": {"notes": ["The density of states is averaged over much less than 0.1 eV, and a mean over that range differs from it.", "In μΩ cm, the resistivity is 1207 times the transport coupling, λ_tr, over the square of the plasma energy in eV, times 0.93 for how fully 300 K excites the phonons, and times 0.90 for the rest: the current favours the states that scatter least, and the bands change within kT of the Fermi level. The rise with temperature and the value at 77 K are by Ziman's formula, which at 77 K lay 10 to 80% above the full Boltzmann equation in our tests.", "The wire is a square one along b, the best of three directions at right angles, whose walls scatter every electron diffusely. Wires in other directions may differ: in our two tests on cubic metals, they gave up to 7% more in NiAl, and about twice as much in ReO₃.", "The mean free path isn't scaled to the converged plasma energy, and its convergence with the mesh for the Fermi surface wasn't checked. With an eighth of the points on the mesh for the Fermi surface, the resistivity comes out within 1%, and the wire's differs by under 1%. The full mesh's density of states is within 3% of the converged one. The phonons' own mesh wasn't refined. At q = (0, 0, 0.5), q = (0, 0.5, 0.5), q = (0.5, 0, 0), q = (0.5, 0, −0.5), q = (0.5, 0.5, 0) and q = (0.5, 0.5, −0.5) in the reciprocal axes of the cell that is given, where a distortion would double the primitive cell, the phonons are merely interpolated, so an instability there could be missed.", "The Fermi level lies on a narrow peak, where the density of states is 25% above its mean over about 0.2 eV either way. The smeared phonons don't feel that peak, and scattering would wash it out, so λ may be too high."]}, "run_times": {"this_property": ["r²SCAN single point (8 atoms, 60 k-points): 7 s on 4 vCPUs (AMD EPYC).", "r²SCAN single point (8 atoms, 594 k-points): 9 s on 16 vCPUs (AMD EPYC).", "r²SCAN relaxation (8 atoms, 240 k-points, 3 steps): 9 s on 16 vCPUs (AMD EPYC).", "r²SCAN DFPT electron–phonon coupling with its ground state, Boltzmann resistivity and Eliashberg equations (8 atoms, 324 k-points, 12-point q-mesh, 6,144-point fine k- and q-mesh): 26 min on 60 vCPUs (Intel Xeon).", "Together these used 27 vCPU-hours."]}}